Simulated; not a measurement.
{"material": "amorphous Nb₆₆Ti₂₁Ta₁₃ oxide", "family": "optical oxide films and glasses", "design": {"base": "Nb", "second": "Ti", "second_percent": 21, "third": "Ta", "third_percent": 13, "fourth": null, "fourth_percent": 0}, "nominal_atomic_percent": {"Nb": 19.44, "O": 70.54, "Ta": 3.83, "Ti": 6.19}, "method": "The learned potential PET-MAD-S 1.6 cooled 6 melts of about 101 atoms (starting temperature 3300 to 3700 K) at 74 to 81 K/ps, with its pressure corrected to DFT's, to 45% of their starting temperature, and then to 300 K in a few ps. r²SCAN+rVV10 then relaxed each glass's atoms and volume at 0 K. Springs kept the hot anions from pairing. So fast a quench leaves more disorder than a real glass has, and the composition may really crystallise or unmix. VASP then calculated the cells in r²SCAN+rVV10 at one k-point, without spin. A cell counts as relaxed if no force is over 0.15 eV/Å. A learned potential proposes how the ions follow a strain or a field, and directions in which it slides are pinned. That can leave one cell's modulus a fifth too high. The moduli are Voigt's averages, an upper bound. Neighbours are counted within 1.32 times the cation's usual distance to its three nearest anions, and their means are over the cations. The mean bond length averages each kind of bond's median. The formation energy is from the elements' crystals and molecules, whose runs had their own cutoff and k-meshes, with no correction. The electrons' responses are plain r²SCAN's. The spectrum is of independent electrons on a finer mesh, with the empty bands raised by HSE06's shift. Tauc's line is fitted where α is 30,000 to 200,000 per cm, and no gap is given where it ends well below the cells' lowest transitions. The index is at 633 nm, from ε∞ in a finite field, with that spectrum's dispersion.", "check_against_measurements": {"summary": "Against measurements on dense films and bulk glasses of oxides and oxynitrides, this method's mean error, and its root-mean-square error in a change, were: density 1% low and 5% (45 cases); Young's modulus 18% low and 21% (29 cases); index 1% high and 3% (34 cases); dielectric constant κ 3% low and 37% (76 cases); Tauc gap 13% low and 23% (31 cases, and 1 with no value). Over amorphous materials of all sorts, they were 1% high and 2% for 50 bond lengths, and 1% high and 13% for 53 coordination numbers. No formation energy or thermal conductivity was compared.", "properties": {"density": {"bar": "met", "least_change_taken_as_resolved": "12%"}, "Young's modulus": {"bar": "missed, with an error in a change of 21% (23% among films), against a bar of 11% and 64% for predicting no change", "least_change_taken_as_resolved": "26%"}, "refractive index": {"bar": "missed, with an error in a change of 4.1% among films, against a bar of 3.5% and 19% for predicting no change", "least_change_taken_as_resolved": "7%"}, "dielectric constant κ": {"bar": "missed, with an error in a change of 37% (45% among films), against a bar of 15% and 90% for predicting no change", "least_change_taken_as_resolved": "57%"}, "Tauc gap": {"bar": "missed, with an error in a change of 23%, against a bar of 9% and 39% for predicting no change", "least_change_taken_as_resolved": "26%"}, "mean bond length": {"bar": "missed, with an error in a change of 2.7% among films, against a bar of 2% and 22% for predicting no change", "least_change_taken_as_resolved": "4%"}, "mean coordination number": {"bar": "missed, with an error in a change of 13% (15% among films), against a bar of 10% and 69% for predicting no change", "least_change_taken_as_resolved": "17%"}}}, "density_g_per_cm3": {"mean": 4.61, "standard_error": 0.089, "cells": 6}, "youngs_modulus_gpa": {"mean": 78.511, "standard_error": 6.128, "cells": 5}, "refractive_index": {"mean": 2.187, "standard_error": 0.021, "cells": 4}, "static_dielectric_constant": {"mean": 24.414, "standard_error": 0.681, "cells": 4}, "tauc_gap_ev": {"mean": 4.109, "standard_error": 0.082, "cells": 4}, "mean_coordination": {"mean": 5.559, "standard_error": 0.063, "cells": 6}, "mean_bond_length_angstrom": {"mean": 1.948, "standard_error": 0.006, "cells": 6}, "formation_energy_ev_per_atom": {"mean": -2.944, "standard_error": 0.004, "cells": 6}, "reuss_lower_bound_on_youngs_modulus_gpa": 70.968, "neighbours": {"Nb": {"O": {"number": 5.605, "median_distance_angstrom": 1.959}}, "O": {"Nb": {"number": 1.555, "median_distance_angstrom": 1.959}, "Ta": {"number": 0.305, "median_distance_angstrom": 1.957}, "Ti": {"number": 0.459, "median_distance_angstrom": 1.906}}, "Ta": {"O": {"number": 5.696, "median_distance_angstrom": 1.957}}, "Ti": {"O": {"number": 5.324, "median_distance_angstrom": 1.906}}}, "spectrum": {"note": "Near and below the gap it includes the defect states that so fast a quench leaves.", "photon_energy_ev": [3.1, 3.6, 4.1, 4.6, 5.1, 5.6, 6.1, 6.6, 7.1], "epsilon_2": [0.0, 0.0, 0.041, 0.936, 3.365, 5.568, 6.049, 5.966, 5.411]}, "notes_on_the_results": {"remarks": ["Cell 3 gave no elastic constants. They came out unstable, which this method's noise can cause.", "HSE06's highest filled and lowest empty levels at Γ, which may be a defect's, lie 4.22, 4.39, 4.11, 4.04 eV apart in the cells. It puts the six levels on each side of the gap 1.09 eV further apart, on average, than r²SCAN does.", "Tauc's line is fitted to the cells' mean r²SCAN spectrum of independent electrons, raised by that much, where α is 30,000 to 200,000 cm⁻¹. α first reaches 10,000 cm⁻¹ at 4.25 eV and 100,000 cm⁻¹ at 4.70 eV.", "The cells' own indices are 2.163, 2.168, 2.166, 2.250, and those cells' mean density is 4.555 g/cm³."]}, "run_times": ["melt and quench on the learned potential PET-MAD-S 1.6 (with VASP's single points, to correct its pressure), 6 runs (98 to 102 atoms): 8,943 to 10,201 s each on 4 vCPUs (AMD EPYC).", "r²SCAN+rVV10 relaxation in VASP, 6 runs (98 to 102 atoms): 450 to 1,408 s each on 16 vCPUs (AMD EPYC).", "r²SCAN response to a field in VASP, 4 runs (98 to 102 atoms): 1,976 to 4,496 s each on 16 vCPUs (AMD EPYC, Intel Xeon).", "r²SCAN response to a field in VASP (again, by damped steps, as the Born charges had missed their sum rule), 3 runs (102 atoms): 3,196 to 7,719 s each on 16 vCPUs (AMD EPYC, Intel Xeon).", "r²SCAN+rVV10 force constants in VASP, 4 runs (98 to 102 atoms): 721 to 1,144 s each on 16 vCPUs (AMD EPYC).", "r²SCAN+rVV10 elastic constants in VASP, 5 runs (102 atoms): 966 to 1,979 s each on 16 vCPUs (AMD EPYC, Intel Xeon).", "HSE06 levels in VASP, 4 runs (98 to 102 atoms): 207 to 313 s each on 16 vCPUs (AMD EPYC, Intel Xeon).", "r²SCAN optical spectrum in VASP, 4 runs (98 to 102 atoms): 556 to 1,155 s each on 16 vCPUs (AMD EPYC, Intel Xeon).", "r²SCAN+rVV10 elastic constants in VASP, with no result: 1,213 s on 16 vCPUs (AMD EPYC)."]}